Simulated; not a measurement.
{"material": "amorphous SiO₂", "defect": "Pb in place of Si", "method": "These results are calculated by density functional theory, in the hybrid HSE06 unless a key names another functional. The film is modelled by 6 periodic cells, with no surface, which were chosen from 12 for a low energy, a wide gap and few dangling bonds. First the learned potential PET-MAD-S 1.6 quenched them from the melt at about 80 K/ps, with springs to keep hot anions from pairing. r²SCAN then aged each by keeping whichever of over 100 local disturbances lowered it, and r²SCAN+rVV10 relaxed it to zero stress. Plain r²SCAN then relaxed its atoms once more. Each site is a random Si atom of a cell. The film only relaxes about the defect, and isn't melted or annealed with it, so an impurity that was there during growth may be bonded otherwise. Our plane-wave PAW DFT code relaxed each charge at fixed volume and spin, first in r²SCAN (500 eV) from distorted starts and from the neighbouring charges' structures, and then in HSE06 (450 eV) from the best of those, at the k-point (¼, ¼, ¼), with Γ too for the band edges. Spin–orbit coupling and zero-point motion are left out. Charged cells have Kumagai and Oba's correction, and vertical levels that of Gake et al., both in our own code, with the film's dielectric constants from perturbation theory in r²SCAN, at Γ in one to three of its cells.", "known_error": "In our tests, mostly on vacancies, H and main-group guests in oxides and nitrides, a site's thermodynamic level in HSE06 moved by 0.05 eV in VASP at the same structures (root mean square), by 0.2 in a cell four times as large, and by 0.2 with 60% more starts, which moved a mean of six sites by 0.1. Most hardly moved, and a few by 1 eV or more. Those starts moved HSE06's vertical levels by 0.4 eV, and formation energies in both HSE06 and r²SCAN by 0.2, apart from two sites in Si₃N₄. Where we compared them, HSE06's gaps of such cells lay from about 1.5 eV under measured ones (SiO₂ and AlN) to about 1 over (Nb₂O₅), so whether a level near an edge is in a real film's gap isn't settled.", "check_against_measurements": "In HSE06, eleven vertical levels in amorphous oxides were 0.9 eV from measured absorption, photoemission and detrapping energies (root mean square), which misses our bar of 0.6, though an absorption also has the attraction that these leave out. The error in a change was 1.2 eV, against 2.1 for predicting none. HSE06's thermodynamic levels in two silicate glasses failed against redox potentials in melts: under 80% of pairs were in order, and changes were worse than predicting none. A melt compensates each charge and these cells don't, and the errors follow the defect's charge, by about 1 eV for each unit.", "warnings": ["Some of these results are doubtful; see the notes after them."], "definitions": "A level is the Fermi level at which two relaxed charges are equal in energy, whatever barrier lies between them. A vertical level keeps the atoms of its first charge, and has no attraction between electron and hole. Each method's edges are its own highest filled and lowest empty levels of the same cell with nothing added. They can be tail states, and they and the film's own traps can lie on the miscoordinated atoms that a fast quench leaves. U is the level at which a charge gains an electron less that at which it loses one. It is given only at sites where every carrier is on or beside the defect, and the spin on the Pb changes in both steps with no bond between anions made or broken, so its mean needn't be the difference of the mean levels. A carrier counts as spread if under about half of it lies in a sphere of 15 atoms' volume. So small a cell can't hold a shallow, hydrogen-like state. A state with no unpaired electron is spin-restricted. Each method has its own state of each charge, which is the lowest that it found, except that one with a spread carrier has to be 0.7 eV lower to count, and one with a carrier trapped elsewhere 0.5 eV. Charges that weren't tried can be lower, as the film itself can trap further carriers. A bond is any contact within 0.45 Å of the covalent radii's sum that no third atom bridges at over 80°. Formation energies have the Fermi level at the method's own valence edge, and exchange atoms with fcc Pb and Si. They leave out what the glass itself gained, where undoing the defect shows a gain. If the Pb held all the change, its formal valence would be the charge plus 4. An atom's spin or share is that in its Voronoi cell.", "charges_tried": ["+1", "0", "−1", "−2"], "site": "2 of 6", "place_angstrom": [10.8, 6.07, 4.03], "bonds_of_the_Si_that_was_there_in_r2scan": "O at 1.62, O at 1.63, O at 1.63, O at 1.63 Å", "the_host_cells_atoms_by_number_of_bonds_in_r2scan": {"O": {"2": 72}, "Si": {"4": 36}}, "structure_before_relaxing_made_from_the_r2scan_host": {"lattice_angstrom": [[11.727, 0.015, -0.007], [0.015, 11.403, 0.171], [-0.007, 0.171, 11.573]], "positions_angstrom": {"O1": [3.82, 2.45, 1.67], "O2": [4.86, 1.62, 11.24], "O3": [5.85, 9.45, 1.54], "O4": [7.17, 10.68, 3.38], "O5": [0.85, 3.22, 7.81], "O6": [8.36, 8.76, 2.03], "O7": [6.43, 3.31, 5.99], "O8": [9.11, 4.17, 11.43], "O9": [11.18, 3.27, 10.03], "O10": [3.22, 9.47, 1.35], "O11": [8.32, 3.77, 4.19], "O12": [1.16, 5.36, 11.24], "O13": [7.91, 1.78, 7.53], "O14": [8.79, 6.46, 0.84], "O15": [11.63, 5.28, 2.88], "O16": [5.78, 6.83, 11.23], "O17": [3.09, 5.37, 9.44], "O18": [7.32, 2.04, 10.7], "O19": [3.64, 5.29, 0.4], "O20": [8.17, 5.28, 6.36], "O21": [9.35, 11.15, 6.89], "O22": [2.46, 0.52, 0.26], "O23": [4.16, 6.84, 4.23], "O24": [1.59, 3.27, 2.78], "O25": [9.71, 1.6, 11.51], "O26": [4.35, 0.02, 2.32], "O27": [10.11, 4.2, 7.78], "O28": [1.82, 3.36, 5.32], "O29": [9.74, 2.1, 5.67], "O30": [3.39, 2.97, 7.4], "O31": [10.5, 1.63, 8.13], "O32": [2.71, 7.66, 7.98], "O33": [7.91, 6.12, 9.99], "O34": [2.26, 5.29, 6.94], "O35": [10.15, 9.5, 11.03], "O36": [11.37, 3.28, 1.02], "O37": [10.45, 6.17, 10.46], "O38": [9.48, 6.71, 3.33], "O39": [6.07, 1.78, 3.05], "O40": [0.41, 8.67, 6.94], "O41": [2.91, 10.07, 10.35], "O42": [8.49, 11.21, 10.05], "O43": [2.39, 10.21, 7.74], "O44": [5.48, 5.63, 2.1], "O45": [10.49, 5.0, 5.21], "O46": [3.56, 0.79, 8.89], "O47": [9.61, 8.83, 5.98], "O48": [8.69, 1.38, 3.32], "O49": [3.83, 4.37, 3.79], "O50": [10.86, 8.05, 1.54], "O51": [5.88, 4.16, 11.47], "O52": [2.65, 8.63, 5.55], "O53": [0.72, 6.24, 8.84], "O54": [0.58, 7.9, 10.9], "O55": [0.8, 9.96, 0.5], "O56": [4.88, 9.89, 8.46], "O57": [7.2, 9.56, 7.13], "O58": [11.51, 7.32, 4.8], "O59": [6.25, 5.4, 4.52], "O60": [7.83, 11.16, 0.94], "O61": [7.63, 8.71, 10.56], "O62": [7.03, 0.81, 5.27], "O63": [10.34, 6.71, 7.13], "O64": [10.8, 2.86, 3.47], "O65": [5.33, 1.24, 7.14], "O66": [3.54, 1.84, 4.09], "O67": [5.32, 2.93, 9.14], "O68": [4.46, 9.29, 3.81], "O69": [5.12, 8.33, 6.26], "O70": [9.31, 9.15, 8.58], "O71": [6.15, 7.63, 8.66], "O72": [2.7, 3.19, 10.94], "Si73": [8.33, 0.85, 11.11], "Si74": [0.28, 6.41, 10.38], "Si75": [0.06, 3.68, 2.53], "Si76": [5.88, 2.74, 10.65], "Si77": [4.47, 9.85, 2.3], "Si78": [5.82, 8.86, 7.63], "Si79": [11.47, 8.79, 0.22], "Si80": [9.37, 1.3, 7.03], "Si81": [6.67, 1.8, 6.49], "Si82": [3.46, 10.57, 8.91], "Si83": [10.33, 3.1, 11.4], "Si84": [8.88, 9.63, 10.06], "Si85": [6.84, 7.34, 10.1], "Si86": [11.11, 3.1, 8.43], "Si87": [3.4, 1.83, 0.23], "Si88": [8.82, 9.66, 7.13], "Si89": [2.02, 8.8, 7.04], "Si90": [7.33, 9.98, 1.93], "Si91": [4.92, 5.55, 3.63], "Si92": [2.36, 10.31, 0.25], "Si93": [4.12, 8.26, 4.99], "Si94": [10.93, 7.91, 6.2], "Si95": [4.49, 1.52, 2.82], "Si96": [7.23, 0.81, 3.68], "Si97": [7.3, 4.45, 5.26], "Si98": [9.41, 2.56, 4.17], "Si99": [9.04, 5.75, 11.09], "Si100": [2.69, 3.24, 3.97], "Si101": [2.24, 6.15, 8.3], "Si102": [2.64, 4.81, 10.9], "Si103": [4.38, 2.0, 8.19], "Si104": [9.36, 7.51, 1.93], "Si105": [5.25, 5.38, 0.51], "Si106": [9.77, 5.28, 6.65], "Si107": [2.07, 3.68, 6.87], "Pb108": [10.8, 6.07, 4.03]}}, "gap_in_hse06_ev": 7.51, "gap_in_r2scan_ev": 6.36, "levels": [{"charges": "+1/0", "above_valence_edge_in_hse06_ev": 0.22, "below_conduction_edge_in_hse06_ev": 7.29, "above_valence_edge_in_r2scan_ev": -0.47, "notes_on_hse06": ["Here the spin changes on the atoms beside the Pb, and hardly on the Pb itself."]}, {"charges": "0/−1", "above_valence_edge_in_hse06_ev": 4.31, "below_conduction_edge_in_hse06_ev": 3.21, "above_valence_edge_in_r2scan_ev": 3.28}, {"charges": "−1/−2", "above_valence_edge_in_hse06_ev": 4.99, "below_conduction_edge_in_hse06_ev": 2.52, "above_valence_edge_in_r2scan_ev": 4.08}], "vertical_levels": [{"from_charge": "+1", "to_charge": "0", "above_valence_edge_in_hse06_ev": 2.19, "below_conduction_edge_in_hse06_ev": 5.32}, {"from_charge": "0", "to_charge": "−1", "above_valence_edge_in_hse06_ev": 5.86, "below_conduction_edge_in_hse06_ev": 1.65}, {"from_charge": "−1", "to_charge": "0", "above_valence_edge_in_hse06_ev": 2.59, "below_conduction_edge_in_hse06_ev": 4.92}, {"from_charge": "−1", "to_charge": "−2", "above_valence_edge_in_hse06_ev": 6.49, "below_conduction_edge_in_hse06_ev": 1.02}, {"from_charge": "−2", "to_charge": "−1", "above_valence_edge_in_hse06_ev": 3.77, "below_conduction_edge_in_hse06_ev": 3.74}], "u_by_charge_in_hse06_ev": {"−1": 0.69}, "states_in_hse06": [{"charge": "+1", "unpaired_electrons": 1, "carriers": "on or beside the defect", "lowest_of_the_charges_tried_at_fermi_levels": "below 0.22 eV", "formation_energy_in_r2scan_ev": 7.87, "correction_included_in_hse06_ev": 0.59, "bonds_of_the_added_Pb": "O at 2.00, O at 2.01, O at 2.01, O at 2.30, O at 2.46 Å", "atoms_with_most_spin": [{"atom": "O58", "spin": 0.89, "from_the_added_atom_angstrom": 2.3, "bonds": "Si at 1.71, Pb at 2.30 Å"}], "other_minima": [{"uncorrected_energy_over_this_in_hse06_ev": 0.08, "unpaired_electrons": 1, "carriers": "some trapped elsewhere in the film"}], "unpaired_electrons_tried_in_either_method": [1], "starts": {"HSE06": 3, "r²SCAN": 9}, "largest_force_ev_per_angstrom": 0.035, "relaxed_positions_of_atoms_that_moved_over_0.15_angstrom": {"O5": [0.65, 3.29, 7.68], "O6": [8.34, 8.96, 1.7], "O7": [6.69, 3.3, 5.76], "O8": [9.29, 4.15, 11.61], "O11": [8.64, 4.05, 4.09], "O15": [11.51, 5.06, 2.31], "O18": [7.33, 2.12, 10.52], "O20": [8.29, 5.38, 6.28], "O27": [9.94, 4.26, 8.06], "O29": [9.61, 2.19, 5.71], "O30": [3.18, 2.96, 7.54], "O33": [7.94, 6.01, 10.11], "O36": [11.5, 2.75, 1.01], "O38": [9.21, 7.19, 3.4], "O45": [10.81, 4.82, 5.65], "O48": [8.64, 1.52, 3.32], "O58": [11.42, 7.56, 4.83], "O60": [7.54, 11.33, 0.85], "O65": [5.2, 1.46, 6.94], "Si73": [8.21, 0.87, 11.02], "Si75": [0.14, 3.45, 2.39], "Si83": [10.38, 2.94, 11.42], "Si90": [7.23, 10.09, 1.82], "Si94": [10.87, 8.01, 6.39], "Si97": [7.45, 4.56, 5.17], "Si104": [9.3, 7.7, 1.85], "Si106": [9.81, 5.3, 6.86], "Pb108": [10.45, 5.7, 3.88]}}, {"charge": "0", "unpaired_electrons": 0, "lowest_of_the_charges_tried_at_fermi_levels": "above 0.22 eV and below 4.31 eV", "formation_energy_in_r2scan_ev": 7.4, "bonds_of_the_added_Pb": "O at 2.01, O at 2.01, O at 2.03, O at 2.04 Å", "unpaired_electrons_tried_in_either_method": [0], "starts": {"HSE06": 2, "r²SCAN": 8}, "largest_force_ev_per_angstrom": 0.017, "relaxed_positions_of_atoms_that_moved_over_0.15_angstrom": {"O5": [0.73, 3.3, 7.73], "O6": [8.31, 8.9, 1.76], "O8": [9.25, 4.14, 11.55], "O11": [8.41, 3.89, 4.14], "O15": [11.64, 5.12, 2.28], "O27": [9.98, 4.23, 7.94], "O30": [3.27, 2.92, 7.47], "O36": [11.5, 2.83, 0.95], "O38": [9.2, 6.99, 3.34], "O40": [0.42, 8.74, 7.13], "O45": [10.69, 4.76, 5.48], "O58": [11.73, 7.56, 4.93], "O60": [7.6, 11.3, 0.89], "Si75": [0.11, 3.49, 2.37], "Si104": [9.26, 7.62, 1.86], "Pb108": [10.91, 6.04, 3.9]}}, {"charge": "−1", "unpaired_electrons": 1, "carriers": "on or beside the defect", "lowest_of_the_charges_tried_at_fermi_levels": "above 4.31 eV and below 4.99 eV", "formation_energy_in_r2scan_ev": 10.68, "correction_included_in_hse06_ev": 0.25, "bonds_of_the_added_Pb": "O at 2.12, O at 2.15, O at 2.16, O at 2.16 Å", "atoms_with_most_spin": [{"atom": "Pb108", "spin": 0.36}, {"atom": "O15", "spin": 0.26, "from_the_added_atom_angstrom": 2.2, "bonds": "Si at 1.60, Pb at 2.16 Å"}, {"atom": "O58", "spin": 0.21, "from_the_added_atom_angstrom": 2.1, "bonds": "Si at 1.59, Pb at 2.12 Å"}], "unpaired_electrons_tried_in_either_method": [1], "starts": {"HSE06": 1, "r²SCAN": 13}, "largest_force_ev_per_angstrom": 0.02, "relaxed_positions_of_atoms_that_moved_over_0.15_angstrom": {"O7": [6.52, 3.44, 5.89], "O8": [9.28, 4.09, 11.58], "O13": [7.92, 1.93, 7.48], "O15": [11.43, 4.99, 1.98], "O20": [8.33, 5.38, 6.21], "O21": [9.26, 11.21, 7.03], "O25": [9.68, 1.47, 11.31], "O27": [10.09, 4.35, 7.84], "O33": [7.91, 5.95, 10.12], "O36": [11.56, 2.64, 0.88], "O38": [9.5, 6.84, 3.41], "O40": [0.4, 8.84, 7.15], "O42": [8.33, 11.1, 10.04], "O45": [10.79, 4.76, 5.33], "O58": [11.74, 8.0, 4.79], "O63": [10.49, 6.79, 6.92], "O65": [5.35, 1.39, 7.07], "Si75": [0.08, 3.45, 2.26], "Si81": [6.7, 1.94, 6.42], "Si83": [10.4, 2.92, 11.34], "Si94": [10.99, 8.14, 6.18], "Si97": [7.43, 4.57, 5.15], "Si99": [9.09, 5.66, 11.2], "Si106": [9.93, 5.33, 6.55], "Pb108": [11.49, 6.14, 3.81]}}, {"charge": "−2", "unpaired_electrons": 0, "carriers": "on or beside the defect", "lowest_of_the_charges_tried_at_fermi_levels": "above 4.99 eV", "formation_energy_in_r2scan_ev": 14.76, "correction_included_in_hse06_ev": 1.29, "bonds_of_the_added_Pb": "O at 2.28, O at 2.30, O at 2.31, O at 2.32 Å", "unpaired_electrons_tried_in_either_method": [0, 2], "starts": {"HSE06": 1, "r²SCAN": 30}, "largest_force_ev_per_angstrom": 0.031, "relaxed_positions_of_atoms_that_moved_over_0.15_angstrom": {"O7": [6.56, 3.48, 5.9], "O8": [9.25, 4.07, 11.58], "O11": [8.41, 3.8, 4.06], "O13": [7.94, 1.95, 7.48], "O15": [11.27, 4.95, 1.93], "O20": [8.39, 5.41, 6.15], "O21": [9.28, 11.21, 7.13], "O25": [9.69, 1.47, 11.26], "O27": [10.15, 4.44, 7.77], "O29": [9.73, 2.0, 5.55], "O31": [10.52, 1.8, 8.02], "O32": [2.6, 7.73, 8.07], "O33": [7.9, 5.96, 10.18], "O36": [11.58, 2.6, 0.84], "O38": [9.64, 6.79, 3.48], "O40": [0.35, 8.89, 7.1], "O42": [8.29, 11.08, 10.06], "O45": [10.84, 4.68, 5.21], "O47": [9.51, 8.98, 6.03], "O58": [11.66, 8.32, 4.63], "O59": [6.34, 5.47, 4.41], "O61": [7.67, 8.58, 10.65], "O63": [10.6, 6.81, 6.71], "O64": [10.89, 2.67, 3.31], "O65": [5.37, 1.43, 7.07], "Si75": [0.02, 3.47, 2.22], "Si81": [6.72, 1.97, 6.42], "Si83": [10.4, 2.93, 11.32], "Si86": [11.08, 3.27, 8.35], "Si94": [10.97, 8.25, 6.02], "Si97": [7.48, 4.58, 5.12], "Si99": [9.08, 5.66, 11.28], "Si104": [9.4, 7.46, 2.09], "Si106": [10.03, 5.34, 6.39], "Pb108": [11.84, 6.21, 3.78]}}], "notes_on_the_results": {"warnings": ["HSE06 often shares a hole between two O in silica, as at five of our six sites of Al there, where spin resonance finds it on one."]}}